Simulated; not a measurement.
{"material": "amorphous As₄₀In₉Se₅₁", "family": "selector and phase-change alloys", "design": {"base": "Se", "second": "In", "second_percent": 9, "third": "As", "third_percent": 40, "fourth": null, "fourth_percent": 0}, "nominal_atomic_percent": {"As": 40.0, "In": 9.0, "Se": 51.0}, "method": "One cell of this glass, which learned potentials quenched from the melt and DFT then relaxed. One cell's values scatter about the glass's. The melts were cooled under a load, which was chosen to bring six trial glasses near their measured densities. So fast a quench leaves more disorder than a real glass has, and the composition may really crystallise or unmix. VASP then calculated the cells in r²SCAN+rVV10 at one k-point, without spin. A learned potential proposes how the ions follow a strain or a field, and directions in which it slides are pinned. That can leave one cell's modulus a fifth too high. The moduli are Voigt's averages, an upper bound. Neighbours are counted within 0.4 Å of the sum of their covalent radii but not across four-membered rings, and their means are over the atoms. The mean bond length averages each kind of bond's median. The formation energy is from the elements' crystals and molecules, with no correction. The electrons' responses are plain r²SCAN's. The spectrum is of independent electrons on a finer mesh, with the empty bands raised by HSE06's shift. Tauc's line is fitted where α is 100,000 to 400,000 per cm. The index is at 1550 nm, from that spectrum alone. The index leaves out the defects' absorption, below the Tauc gap or under 0.25 eV in r²SCAN. A nearly gapless cell's index can be a fifth from the others'.", "check_against_measurements": {"summary": "Against measurements on chalcogenide films and glasses, this method's mean error, and its root-mean-square error in a change, were: density 3% low and 4% (32 cases, and 1 with no value); Young's modulus 14% low and 20% (32 cases); index 7% high and 11% (18 cases); dielectric constant κ 4% high and 24% (8 cases, and 2 with no value); Tauc gap 22% low and 29% (27 cases). Over amorphous materials of all sorts, they were 1% high and 2% for 50 bond lengths, and 1% high and 13% for 53 coordination numbers. Between like materials the Tauc gap did no better than predicting no change. There were too few cases to judge dielectric constant κ. No formation energy or thermal conductivity was compared.", "properties": {"density": {"bar": "met", "least_change_taken_as_resolved": "10%"}, "Young's modulus": {"bar": "missed, with an error in a change of 20%, against a bar of 13% and 44% for predicting no change", "least_change_taken_as_resolved": "22%"}, "refractive index": {"bar": "missed, with an error in a change of 11%, against a bar of 3.5% and 22% for predicting no change", "least_change_taken_as_resolved": "13%"}, "mean bond length": {"bar": "missed, with an error in a change of 2.7% among films, against a bar of 2% and 22% for predicting no change", "least_change_taken_as_resolved": "4%"}, "mean coordination number": {"bar": "missed, with an error in a change of 13% (15% among films), against a bar of 10% and 69% for predicting no change", "least_change_taken_as_resolved": "17%"}}, "failed": {"Tauc gap, between like materials": "an error in a change of 29%, against a bar of 9% and 24% for predicting no change"}}, "atoms_in_the_cell": {"As": 39, "In": 9, "Se": 50}, "density_g_per_cm3": 4.723, "mean_coordination": 2.755, "mean_bond_length_angstrom": 2.519, "formation_energy_ev_per_atom": -0.136, "static_dielectric_constant": 14.319, "refractive_index": 3.005, "tauc_gap_ev": 1.321, "electronic_dielectric_constant": 8.507, "hse06_gap_between_levels_at_gamma_ev": 1.456, "failures": ["It gave no elastic constants. They came out unstable, which this method's noise can cause."], "structure_from_the_learned_potential": {"cubic_cell_side_angstrom": 14.056, "positions_angstrom": {"As": [[3.486, 9.468, 12.042], [0.56, 3.564, 2.393], [12.721, 3.252, 9.961], [9.599, 12.898, 10.222], [2.928, 8.739, 7.275], [3.872, 9.695, 0.406], [11.697, 11.578, 13.281], [2.261, 0.053, 11.045], [13.316, 9.318, 7.759], [8.755, 10.58, 9.994], [13.172, 13.611, 13.133], [10.974, 9.51, 10.081], [9.507, 12.541, 12.672], [9.801, 13.42, 6.45], [1.647, 2.3, 0.558], [4.403, 8.321, 2.936], [10.53, 4.621, 4.314], [13.589, 5.491, 1.283], [1.789, 2.06, 5.496], [12.169, 3.228, 12.416], [9.529, 10.06, 4.37], [3.746, 11.266, 9.232], [4.644, 1.916, 13.248], [12.011, 7.438, 3.934], [10.255, 9.88, 1.964], [0.124, 8.784, 1.222], [7.839, 0.788, 0.644], [11.016, 12.211, 1.551], [1.731, 10.67, 1.194], [3.587, 7.355, 5.297], [5.96, 9.833, 11.77], [4.515, 6.567, 10.179], [1.357, 6.967, 7.972], [10.229, 8.506, 7.805], [9.638, 6.764, 3.421], [13.691, 12.094, 10.021], [5.635, 4.703, 11.399], [12.929, 1.014, 6.955], [6.289, 12.521, 6.096]], "In": [[7.759, 7.757, 0.427], [3.996, 4.245, 6.506], [6.697, 5.457, 4.26], [9.899, 5.498, 10.01], [14.009, 0.186, 2.92], [8.602, 2.225, 11.072], [7.246, 1.878, 4.492], [12.998, 7.172, 11.667], [4.835, 11.641, 2.963]], "Se": [[1.097, 9.874, 6.261], [3.169, 7.079, 12.092], [11.783, 5.996, 5.865], [9.356, 12.471, 4.284], [2.423, 10.741, 3.478], [4.956, 11.819, 0.411], [5.271, 13.789, 4.325], [8.17, 10.248, 0.894], [10.454, 7.826, 11.717], [5.868, 6.54, 1.995], [8.771, 10.436, 7.578], [0.638, 13.932, 5.575], [12.621, 0.09, 10.857], [5.552, 6.516, 6.469], [13.853, 3.167, 6.404], [11.072, 1.164, 5.439], [4.13, 12.507, 7.156], [9.724, 6.193, 1.12], [12.594, 5.634, 9.451], [3.65, 3.628, 0.549], [0.682, 8.717, 9.707], [5.112, 3.353, 4.135], [7.246, 4.112, 9.732], [3.277, 1.924, 7.373], [11.874, 9.649, 4.891], [13.885, 4.908, 12.916], [4.329, 12.897, 10.955], [8.533, 4.137, 5.626], [1.284, 12.59, 12.646], [0.192, 9.077, 12.911], [2.716, 5.301, 9.054], [4.213, 2.78, 11.05], [12.612, 2.255, 2.322], [6.907, 2.775, 13.584], [2.067, 5.528, 5.187], [10.044, 4.319, 12.428], [1.511, 6.799, 1.505], [2.361, 0.577, 2.072], [5.77, 9.974, 9.343], [7.611, 0.544, 6.805], [13.123, 11.876, 2.608], [6.917, 7.633, 11.989], [1.352, 13.328, 8.904], [8.558, 6.951, 8.379], [9.852, 0.801, 13.298], [8.91, 1.829, 2.497], [7.484, 14.022, 10.316], [10.542, 2.772, 9.086], [6.046, 9.586, 4.079], [12.481, 11.639, 7.964]]}}, "structure_relaxed_by_dft": {"cubic_cell_side_angstrom": 14.059, "positions_angstrom": {"As": [[3.342, 9.408, 12.011], [0.631, 3.605, 2.381], [12.651, 3.33, 10.099], [9.425, 13.134, 10.174], [2.815, 8.369, 7.083], [3.995, 9.664, 0.325], [11.683, 11.644, 13.136], [2.366, 13.891, 10.78], [13.267, 9.056, 7.798], [8.591, 10.788, 9.954], [13.212, 13.651, 12.961], [10.863, 9.74, 9.99], [9.517, 12.697, 12.609], [9.789, 13.367, 6.362], [1.685, 2.321, 0.55], [4.543, 8.795, 3.34], [10.643, 4.608, 4.409], [13.668, 5.584, 1.308], [1.689, 2.119, 5.699], [12.089, 3.426, 12.586], [9.505, 10.103, 4.32], [3.687, 10.902, 8.988], [4.798, 1.9, 13.423], [12.026, 7.57, 3.959], [10.233, 9.907, 1.867], [0.252, 8.807, 1.397], [7.986, 0.922, 0.748], [11.017, 12.243, 1.421], [1.869, 10.672, 1.182], [3.709, 7.232, 5.092], [5.838, 9.682, 11.635], [4.313, 6.427, 10.229], [1.424, 6.297, 7.652], [10.093, 8.689, 7.737], [9.664, 6.734, 3.544], [13.598, 11.911, 9.974], [5.552, 4.69, 11.528], [12.884, 0.637, 6.993], [6.238, 12.3, 5.929]], "In": [[7.602, 7.81, 0.54], [4.185, 4.112, 6.567], [6.881, 5.572, 4.401], [9.815, 5.724, 10.113], [14.006, 0.213, 2.996], [8.604, 2.395, 11.225], [7.385, 1.894, 4.612], [13.108, 7.448, 11.484], [4.809, 12.079, 2.659]], "Se": [[0.836, 9.163, 5.968], [3.012, 6.999, 12.171], [11.964, 6.049, 5.852], [9.234, 12.486, 4.161], [2.512, 11.043, 3.482], [4.873, 11.931, 0.11], [5.304, 13.935, 4.388], [8.202, 10.32, 0.703], [10.487, 8.044, 11.651], [5.801, 6.844, 2.331], [8.612, 10.613, 7.509], [0.642, 13.823, 5.577], [12.625, 0.039, 10.681], [5.559, 6.561, 6.528], [13.804, 2.879, 6.915], [11.15, 1.064, 5.394], [4.04, 12.094, 6.862], [9.637, 6.28, 1.22], [12.458, 5.662, 9.476], [3.69, 3.646, 0.588], [0.644, 8.872, 9.699], [5.307, 3.438, 4.144], [7.219, 4.26, 9.848], [3.439, 1.699, 7.295], [11.877, 9.815, 4.819], [13.818, 5.103, 12.914], [4.384, 12.572, 10.634], [8.687, 4.163, 5.763], [1.317, 12.532, 12.516], [0.136, 9.229, 13.104], [2.785, 4.885, 9.116], [4.352, 2.581, 11.169], [12.662, 2.332, 2.357], [6.979, 2.932, 13.802], [1.807, 4.965, 5.644], [9.956, 4.503, 12.54], [1.636, 6.81, 1.537], [2.38, 0.655, 2.148], [5.69, 9.56, 9.203], [7.74, 0.54, 6.878], [13.144, 11.933, 2.425], [6.779, 7.487, 12.106], [1.331, 12.957, 8.786], [8.47, 7.121, 8.408], [9.967, 0.925, 13.359], [9.094, 1.89, 2.613], [7.331, 0.212, 10.552], [10.495, 2.81, 9.225], [6.339, 10.251, 3.965], [12.566, 11.443, 7.802]]}}, "run_times": ["melt and quench on a learned NEP in LAMMPS, and an anneal on PET-MAD-S 1.6, 6 runs (98 to 102 atoms): 698 to 761 s each on 4 vCPUs (Intel Xeon).", "r²SCAN+rVV10 relaxation in VASP, 6 runs (98 to 102 atoms): 623 to 1,268 s each on 16 vCPUs (AMD EPYC, Intel Xeon).", "r²SCAN response to a field in VASP, 3 runs (98 to 102 atoms): 924 to 1,505 s each on 16 vCPUs (AMD EPYC, Intel Xeon).", "r²SCAN+rVV10 force constants in VASP, 3 runs (98 to 102 atoms): 378 to 443 s each on 16 vCPUs (AMD EPYC, Intel Xeon).", "r²SCAN+rVV10 elastic constants in VASP, 5 runs (98 to 102 atoms): 574 to 1,087 s each on 16 vCPUs (AMD EPYC, Intel Xeon).", "HSE06 levels in VASP, 4 runs (98 to 102 atoms): 116 to 168 s each on 16 vCPUs (AMD EPYC, Intel Xeon).", "r²SCAN optical spectrum in VASP, 4 runs (98 to 102 atoms): 387 to 651 s each on 16 vCPUs (AMD EPYC, Intel Xeon).", "r²SCAN response to a field in VASP, with no result: 57 s on 16 vCPUs (Intel Xeon).", "r²SCAN+rVV10 elastic constants in VASP, with no result: 1,040 s on 16 vCPUs (AMD EPYC)."]}